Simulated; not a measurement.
{"formula": "C7H5ClO2Ru", "space_group": "P2_1/c", "property": "electric field gradients and quadrupole couplings", "method": {"name": "r²SCAN+rVV10", "program": "dft", "known_error": "In our tests on 74 crystals, 83 quadrupole couplings of various elements lay typically 10% from the measured ones, and within 25% four times in five, though small ones can be far off."}, "notes": ["The gradients are for atoms at rest. Vzz is the tensor's principal value of largest size. A coupling is the size of eQVzz/h, for the isotope's tabulated quadrupole moment Q (Stone, IAEA, INDC(NDS)-0833, 2021). A site's number counts its element's sites in the structure's order.", "Our tests had no ²H. Where water or a CH₃, NH₃ or NH₄ group turns, a measured coupling is an average, and can be far smaller.", "The remaining notes are on the crystal's structure and ground state.", "In a crystal of molecules, the gap in r²SCAN+rVV10 was typically 35 to 45% narrower than by G₀W₀ in our tests."], "structure": {"cell": {"a": 6.449, "b": 10.377, "c": 11.846, "beta": 97.42}, "sites": [["Ru", "4e", 0.058, 0.2403, 0.4167], ["H", "4e", 0.1174, 0.6817, 0.3798], ["H", "4e", 0.2064, 0.574, 0.9504], ["H", "4e", 0.1867, 0.5258, 0.5637], ["H", "4e", 0.312, 0.6716, 0.7463], ["H", "4e", 0.3153, 0.5808, 0.1777], ["C", "4e", 0.1694, 0.7118, 0.4662], ["C", "4e", 0.2158, 0.6585, 0.0043], ["C", "4e", 0.2048, 0.6293, 0.563], ["C", "4e", 0.2258, 0.1285, 0.8702], ["C", "4e", 0.2698, 0.7069, 0.6609], ["C", "4e", 0.2772, 0.663, 0.1233], ["C", "4e", 0.2648, 0.1902, 0.5333], ["O", "4e", 0.3244, 0.0428, 0.8466], ["O", "4e", 0.3804, 0.1594, 0.6105], ["Cl", "4e", 0.1745, 0.089, 0.2831]], "relaxed_in": "r²SCAN+rVV10", "starting_structure": "a measured one from the Crystallography Open Database"}, "values": {"sites": {"Ru": {"Vzz_1e21_V_per_m2": 11.5, "asymmetry": 0.74, "isotope": "101Ru", "quadrupole_coupling_size_MHz": 128, "highest_NQR_line_MHz": 35.5}, "H1": {"Vzz_1e21_V_per_m2": 2.81, "asymmetry": 0.05, "isotope": "2H", "quadrupole_coupling_size_MHz": 0.194, "highest_NQR_line_MHz": 0.148}, "H2": {"Vzz_1e21_V_per_m2": 2.78, "asymmetry": 0.06, "isotope": "2H", "quadrupole_coupling_size_MHz": 0.192, "highest_NQR_line_MHz": 0.147}, "H3": {"Vzz_1e21_V_per_m2": 2.89, "asymmetry": 0.03, "isotope": "2H", "quadrupole_coupling_size_MHz": 0.2, "highest_NQR_line_MHz": 0.151}, "H4": {"Vzz_1e21_V_per_m2": 2.95, "asymmetry": 0.05, "isotope": "2H", "quadrupole_coupling_size_MHz": 0.204, "highest_NQR_line_MHz": 0.155}, "H5": {"Vzz_1e21_V_per_m2": 2.88, "asymmetry": 0.04, "isotope": "2H", "quadrupole_coupling_size_MHz": 0.199, "highest_NQR_line_MHz": 0.151}, "C1": {"Vzz_1e21_V_per_m2": 3.27, "asymmetry": 0.36}, "C2": {"Vzz_1e21_V_per_m2": 2.78, "asymmetry": 0.42}, "C3": {"Vzz_1e21_V_per_m2": 3.42, "asymmetry": 0.24}, "C4": {"Vzz_1e21_V_per_m2": -6.28, "asymmetry": 0.12}, "C5": {"Vzz_1e21_V_per_m2": 2.44, "asymmetry": 0.43}, "C6": {"Vzz_1e21_V_per_m2": 3.91, "asymmetry": 0.27}, "C7": {"Vzz_1e21_V_per_m2": -6.28, "asymmetry": 0.12}, "O1": {"Vzz_1e21_V_per_m2": 1.08, "asymmetry": 0.26, "isotope": "17O", "quadrupole_coupling_size_MHz": 0.669, "highest_NQR_line_MHz": 0.198}, "O2": {"Vzz_1e21_V_per_m2": 1.31, "asymmetry": 0.21, "isotope": "17O", "quadrupole_coupling_size_MHz": 0.813, "highest_NQR_line_MHz": 0.242}, "Cl": {"Vzz_1e21_V_per_m2": 20.9, "asymmetry": 0.04, "Vzz_axis": "towards a neighbouring Ru", "isotope": "35Cl", "quadrupole_coupling_size_MHz": 41.4, "highest_NQR_line_MHz": 20.7}}}, "ground_state": {"method": "r²SCAN+rVV10", "program": "dft", "energy_above_hull_meV_per_atom": 228, "magnetic_order": "none"}, "notes_on_the_results": {"notes": ["Among the atoms of Cl, Vzz lies along 2 different directions.", "By Löwdin's projections, Cl's p orbital along the axis of Vzz holds 1.62 electrons, and the two across it 1.96 each on average. These counts move charge from anions to cations, so they compare only between sites with like neighbours, and to about 0.03 electron. In our tests such counts followed large changes of a gradient, but not always those of about 10%.", "The remaining notes are on the crystal's structure and ground state.", "Its volume ends 8% smaller than in the measured structure from which it began. The calculation leaves out thermal and zero-point expansion."]}, "run_times": {"this_property": ["r²SCAN+rVV10 single point with electric field gradients (64 atoms, 54 k-points): 16 s on 16 vCPUs (AMD EPYC).", "r²SCAN+rVV10 single point (64 atoms, 54 k-points): 27 s on 16 vCPUs (AMD EPYC).", "Together these used 11 vCPU-minutes."]}}